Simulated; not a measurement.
{"formula": "Y7CuS5", "space_group": "Cmcm", "property": "electric field gradients and quadrupole couplings", "method": {"name": "r²SCAN", "program": "dft", "known_error": "In our tests on 74 crystals, 83 quadrupole couplings of various elements lay typically 10% from the measured ones, and within 25% four times in five, though small ones can be far off."}, "notes": ["The gradients are for atoms at rest. Vzz is the tensor's principal value of largest size. A coupling is the size of eQVzz/h, for the isotope's tabulated quadrupole moment Q (Stone, IAEA, INDC(NDS)-0833, 2021). A site's number counts its element's sites in the structure's order."], "caution": "Some of these results are doubtful; see the notes after them.", "structure": {"cell": {"a": 3.887, "b": 12.817, "c": 23.478}, "sites": [["Y", "4c", 0, 0.4629, 0.25], ["Y", "8f", 0, 0.0896, 0.6107], ["Y", "8f", 0, 0.1874, 0.1772], ["Y", "8f", 0, 0.3629, 0.5371], ["Cu", "4c", 0, 0.7964, 0.25], ["S", "4a", 0, 0, 0], ["S", "8f", 0, 0.2755, 0.0705], ["S", "8f", 0, 0.4516, 0.6416]], "relaxed_in": "r²SCAN", "starting_structure": "a calculated one from the Alexandria database"}, "values": {"sites": {"Y1": {"Vzz_1e21_V_per_m2": 1.36, "asymmetry": 0.92}, "Y2": {"Vzz_1e21_V_per_m2": 0.95, "asymmetry": 0.21}, "Y3": {"Vzz_1e21_V_per_m2": -3.51, "asymmetry": 0.24}, "Y4": {"Vzz_1e21_V_per_m2": -1.25, "asymmetry": 0.03}, "Cu": {"Vzz_1e21_V_per_m2": -3.52, "asymmetry": 0.19, "Vzz_axis": "along c", "isotope": "63Cu", "quadrupole_coupling_size_MHz": 18.7, "highest_NQR_line_MHz": 9.43}, "S1": {"Vzz_1e21_V_per_m2": 1.12, "asymmetry": 0.01, "isotope": "33S", "quadrupole_coupling_size_MHz": 1.88, "highest_NQR_line_MHz": 0.94}, "S2": {"Vzz_1e21_V_per_m2": -0.26, "asymmetry": 0.54, "isotope": "33S", "quadrupole_coupling_size_MHz": 0.434, "highest_NQR_line_MHz": 0.227}, "S3": {"Vzz_1e21_V_per_m2": -0.54, "asymmetry": 0.26, "isotope": "33S", "quadrupole_coupling_size_MHz": 0.901, "highest_NQR_line_MHz": 0.455}}}, "ground_state": {"method": "r²SCAN", "program": "dft", "energy_above_hull_meV_per_atom": 3, "magnetic_order": "none"}, "notes_on_the_results": {"notes": ["At Cu, a coarser mesh of k-points changes the gradient by 11%.", "By Löwdin's projections, Cu's d orbitals hold 9.68 electrons, and dxy + dx²−y² − (dxz + dyz)/2 − dz² is −0.01, with z along the axis of Vzz. These counts move charge from anions to cations, so they compare only between sites with like neighbours, and to about 0.03 electron. A positive imbalance makes Vzz more positive, but uneven p orbitals, which aren't counted, often outweigh it.", "At Y1, Y2, Y3, Y4, S1, S2 and S3, a coarser mesh of k-points may change the gradient by up to a quarter, or by 0.04 × 10²¹ V/m² where it is small.", "Where the asymmetry is near 1, Vzz's sign and axis say little."]}, "run_times": {"this_property": ["r²SCAN single point with electric field gradients, 2 runs (26 atoms): 19 s (96 k-points) and 30 s (216 k-points) on 16 vCPUs (AMD EPYC).", "r²SCAN single point (26 atoms, 216 k-points): 48 s on 16 vCPUs (AMD EPYC).", "Together these used 26 vCPU-minutes."]}}